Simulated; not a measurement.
{"formula": "Sn3Sb2Se", "space_group": "P2_1/c", "property": "Mössbauer parameters", "of": {"nucleus": "119Sn"}, "method": {"name": "r²SCAN+rVV10", "program": "dft", "known_error": "In our tests its isomer shifts missed 27 measured ones by 0.12 mm/s on average, and its splittings were typically a quarter off, and too large for tin(II)."}, "notes": ["The parameters are for atoms at rest. Velocities are for the γ ray of 23.87 keV. The splitting has the sign of eQVzz, for the excited level's tabulated quadrupole moment Q of −132 mb (Stone, IAEA, INDC(NDS)-0833, 2021). A site's number counts its element's sites in the structure's order.", "The isomer shift is against CaSnO₃ or SnO₂, from the density at the nucleus by a straight line that is fitted to the measured shifts of 27 sites. How well it ranks similar crystals hasn't been tested.", "Spin–orbit coupling is left out, which can move the gradients at and beside Sn and Sb. In our tests it moved some heavy elements' by next to nothing, and Bi's in Bi₂Se₃ by over half."], "values": {"sites": {"Sn1": {"isomer_shift_mm_per_s": 3.0, "quadrupole_splitting_mm_per_s": 1.13, "Vzz_1e21_V_per_m2": -12.8, "asymmetry": 0.67, "Vzz_axis": "towards a neighbouring Sb"}, "Sn2": {"isomer_shift_mm_per_s": 2.79, "quadrupole_splitting_mm_per_s": -1.27, "Vzz_1e21_V_per_m2": 15.3, "asymmetry": 0.02, "Vzz_axis": "towards a neighbouring Se"}, "Sn3": {"isomer_shift_mm_per_s": 2.66, "quadrupole_splitting_mm_per_s": -0.55, "Vzz_1e21_V_per_m2": 6.44, "asymmetry": 0.38, "Vzz_axis": "along its bonds to Sb and Se"}}, "mean_isomer_shift_mm_per_s": 2.82}, "structure": {"cell": {"a": 6.061, "b": 12.852, "c": 8.619, "beta": 90.16}, "sites": [["Sn", "4e", 0.2287, 0.0823, 0.1197], ["Sn", "4e", 0.247, 0.7434, 0.6159], ["Sn", "4e", 0.2526, 0.0853, 0.621], ["Sb", "4e", 0.2489, 0.5828, 0.8762], ["Sb", "4e", 0.2554, 0.2505, 0.8755], ["Se", "4e", 0.2355, 0.5861, 0.3812]], "relaxed_in": "r²SCAN+rVV10", "starting_structure": "a calculated one from the Alexandria database"}, "ground_state": {"method": "r²SCAN+rVV10", "program": "dft", "energy_above_hull_meV_per_atom": 35, "magnetic_order": "none"}, "notes_on_the_results": {"notes": ["At Sn3, a coarser mesh of k-points changes the quadrupole splitting by 0.04 mm/s.", "By Löwdin's projections, Sn1's valence shell holds 1.72 s and 2.05 p electrons, of which the p orbital along the axis of Vzz holds 0.77 electrons, and the two across it 0.64 each on average; Sn2's valence shell holds 1.67 s and 2.17 p electrons, of which the p orbital along the axis of Vzz holds 0.61 electrons, and the two across it 0.78 each on average; Sn3's valence shell holds 1.64 s and 2.28 p electrons, of which the p orbital along the axis of Vzz holds 0.72 electrons, and the two across it 0.78 each on average. These counts move charge from anions to cations, so they compare only between sites with like neighbours, and to about 0.03 electron. In our tests an imbalance of under 0.2 electron followed the gradient poorly. In a few test crystals an s electron was worth about +3.6 mm/s of shift, and a p electron −0.4."]}, "run_times": {"this_property": ["r²SCAN+rVV10 single point with electric field gradients, 2 runs (24 atoms): 54 s (144 k-points) and 2.4 min (288 k-points) on 16 vCPUs (Intel Xeon).", "r²SCAN+rVV10 single point (24 atoms, 144 k-points): 1.7 min on 16 vCPUs (Intel Xeon).", "Together these used 80 vCPU-minutes."]}}